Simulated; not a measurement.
{"formula": "Ni2InSbO6", "space_group": "R3", "property": "piezoelectric response", "method": {"name": "r²SCAN+U (U = 2.4 eV on Ni), from the Berry phases and stresses of strained cells, the Born charges and the vibrations at Γ, at 0 K, with those charges from Berry phases, and with the electronic permittivity in HSE06, in its magnetic order", "program": "dft", "known_error": "In our tests of r²SCAN on three crystals like wurtzite, d₃₃ was 2 to 20% from the measured one, and a soft crystal's coefficients, or those whose electrons' and atoms' parts largely cancel, can be much further off; none of those tests was on a magnet."}, "notes": ["The coefficients are the independent ones of one domain, in Voigt's notation, with x along a and y in the plane of a and b. e is for a held strain, and d for a free crystal.", "The values leave out spin–orbit coupling.", "The remaining notes are on the crystal's structure and ground state.", "In our tests on oxides of divalent Mn or Ni, the gap in r²SCAN with a U was mostly too narrow, by up to 1.8 eV.", "r²SCAN+U can choose the wrong magnetic order, or give one to a crystal that really has none."], "caution": "Some of these results are doubtful; see the notes after them.", "values": {"largest_longitudinal_e_C_per_m2": 0.51, "largest_longitudinal_d_pC_per_N": 2.6, "largest_shear_d_pC_per_N": 4.6, "size_of_hydrostatic_d_pC_per_N": 1.1, "largest_longitudinal_g_mV_m_per_N": 27.6, "largest_thickness_coupling_k2_percent": 0.9, "largest_shear_thickness_coupling_k2_percent": 1.8, "largest_clamped_film_e31f_C_per_m2": 0.52, "largest_harvesting_figure_GPa": 3.0, "e_C_per_m2": {"e11": -0.25, "e14": 0.02, "e15": 0.27, "e22": 0.15, "e31": 0.01, "e33": -0.51}, "d_pC_per_N": {"d11": -1.5, "d14": 0.3, "d15": 3.0, "d22": 0.9, "d31": 0.7, "d33": -2.6}, "elastic_constants_GPa": {"C11": 310, "C12": 146, "C13": 127, "C33": 267, "C44": 87.6, "C14": 0.4, "C15": -3.3}}, "structure": {"cell": {"a": 5.228, "c": 14.066}, "sites": [["Ni", "3a", 0, 0, 0], ["Ni", "3a", 0, 0, 0.4946], ["In", "3a", 0, 0, 0.2064], ["Sb", "3a", 0, 0, 0.6972], ["O", "9b", 0.0137, 0.7162, 0.6015], ["O", "9b", 0.0254, 0.3469, 0.7625]], "relaxed_in": "r²SCAN+U (U = 2.4 eV on Ni)", "starting_structure": "a calculated one from the Materials Project"}, "ground_state": {"method": "r²SCAN+U", "program": "dft", "energy_above_hull_meV_per_atom": 3, "magnetic_order": "ferrimagnetic"}, "notes_on_the_results": {"notes": ["Perturbation theory here doesn't take r²SCAN with spin, so the electronic permittivity, on which k² and g rest in part, is HSE06's. The field's k-mesh was a little too coarse. So HSE06's response is corrected by half of the change that PBEsol+U shows from that mesh to a converged one, since HSE06's electronic permittivity changed by about that share in our tests. Uncorrected, the mean electronic permittivity is 4.23. In our tests HSE06's electronic permittivity was 5% below the measured one in MnO, and 7 to 25% below PBEsol+U's in four oxides.", "The longitudinal e is largest in size along c, at −0.51 C/m². Of that, +0.08 comes from the electrons with the atoms held, and −0.59 from the atoms' shifts, to which the vibration at 204 cm⁻¹ (62% Ni, 16% Sb and 14% In, by kinetic energy) gives −0.42.", "A plate's most nearly longitudinal thickness vibration has a coupling k² of up to 0.9%, with the plate's normal along c. Along it, the static permittivity with the cell held is 11.9, and the stiffness against stretching is 267 GPa. A shear thickness vibration's k² is up to 1.8%, with the normal along (x, y, z) = (−0.15, 0.99, 0.00). Its motion is along (x, y, z) = (0.45, 0.07, 0.89), with an e of 0.38 C/m² in size and a stiffness at zero field of 88.7 GPa. The static permittivity along that normal is 9.7.", "In a film that its substrate holds in the plane, the transverse coefficient e₃₁,f, which is the charge on its faces for a stretch in the plane, is up to 0.52 C/m² in size, with the film's normal along (x, y, z) = (0.00, 0.85, 0.53). With that normal, e₃₁,f is −0.52 C/m² for a stretch along (x, y, z) = (0.42, −0.48, 0.77), against −0.16 for one across that. Of the −0.52, −0.03 comes from the electrons with the atoms held, and −0.49 from the atoms' shifts. The harvesting figure e₃₁,f²/ε is up to 3.0 GPa, with the normal along (x, y, z) = (0.05, 0.86, 0.50), where the film's relative permittivity is 10.3.", "In size, the largest longitudinal d is 2.6 pC/N, along c. The largest voltage coefficient g of a plate with electrodes on its faces, which is d over the free crystal's permittivity, both along its normal, is 27.6 mV m/N, along (x, y, z) = (0.31, 0.90, 0.31). The largest shear coefficient of any cut is 4.6 pC/N in size, with the field along (x, y, z) = (0.76, 0.65, 0.00), and the shear in a plane that contains the field. The hydrostatic coefficient, which is the polarisation that an equal pressure on all sides gives, is 1.1 pC/N in size. For a field along the polar axis, in whichever sense gives the larger result, the least of the three principal strain coefficients is −0.7 pC/N. That is no further from zero than its error of 0.8 pC/N, so its sign isn't settled.", "For comparison, the crystal was relaxed again and calculated wholly in PBEsol, with a U of 6.2 eV on Ni. Its volume there is 0.2% larger. That gives a largest longitudinal e of 0.55 C/m² and d of 2.9 pC/N. That relaxation, and any run in PBEsol with phonons or Berry phases, count in this record's times, but not in its values.", "The remaining notes are on the crystal's structure and ground state.", "Its opposed Ni moments are equal, as in an antiferromagnet, and it counts as ferrimagnetic only because no symmetry relates their sites."]}, "run_times": {"this_property": ["r²SCAN+U finite-difference Γ-point phonons with their ground state (10 atoms, 5×5×5 k-mesh, spin-polarised): 6.3 min on 16 vCPUs (AMD EPYC).", "r²SCAN+U single point with Berry-phase polarisation, 6 runs (10 atoms, spin-polarised): from 44 s to 88 s (both of those: 5×5×5 k-mesh) on 4 vCPUs (AMD EPYC), summing to 7.1 min.", "r²SCAN+U single point with Berry-phase polarisation, 20 runs (10 atoms, 6×6×6 k-mesh, spin-polarised): 40 to 56 s each on 16 vCPUs (AMD EPYC), summing to 16 min.", "HSE06 single point (10 atoms, 50 k-points, spin-polarised): 36 s on 16 vCPUs (AMD EPYC).", "HSE06 DFPT permittivity and Born charges with their ground state (10 atoms, 50 k-points, spin-polarised): 11 min on 16 vCPUs (AMD EPYC).", "PBEsol+U single point, 3 runs (10 atoms, spin-polarised): from 9 s (98 k-points) to 18 s (7×7×7 k-mesh) on 4 vCPUs (AMD EPYC), summing to 45 s.", "PBEsol+U single point with band energies, 2 runs (10 atoms, 7×7×7 k-mesh, bands at 92 k-points, spin-polarised): 9 to 11 s each on 16 vCPUs.", "PBEsol+U single point with band energies, 2 runs (10 atoms, 7×7×7 k-mesh, bands at 25 k-points, spin-polarised): 20 to 21 s each on 4 vCPUs (AMD EPYC).", "PBEsol+U DFPT permittivity and Born charges with their ground state (10 atoms, 50 k-points, spin-polarised): 89 s on 4 vCPUs (AMD EPYC).", "PBEsol+U DFPT permittivity and Born charges with their ground state (10 atoms, 5×5×5 k-mesh, 6×6×6 k-mesh for the field's response in a reduced basis, spin-polarised): 2.8 min on 16 vCPUs (AMD EPYC).", "PBEsol+U relaxation (10 atoms, 98 k-points, spin-polarised, 5 steps): 15 s on 4 vCPUs (AMD EPYC).", "PBEsol+U DFPT Γ-point phonons, permittivity and Born charges with their ground state (10 atoms, 5×5×5 k-mesh, 6×6×6 k-mesh for the field's response in a reduced basis, spin-polarised): 3.7 min on 16 vCPUs (AMD EPYC).", "PBEsol+U single point with Berry-phase polarisation (10 atoms, 7×7×7 k-mesh, spin-polarised): 54 s on 4 vCPUs (AMD EPYC).", "PBEsol+U single point with Berry-phase polarisation, 4 runs (10 atoms, 7×7×7 k-mesh, spin-polarised): 49 to 61 s each on 16 vCPUs (AMD EPYC), summing to 3.8 min.", "Together these used 13 vCPU-hours."]}}